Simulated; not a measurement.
{"formula": "Sc2ZrCo2", "space_group": "P4/mbm", "property": "magnetic ground state among collinear orders", "method": {"name": "r²SCAN", "program": "dft", "known_error": "On metals of V to Ni other than oxides and halides in our tests, it told rightly whether a magnet has a net moment or is an antiferromagnet in 82 of 96, made strong magnets' net moments 14% too large on average, and gave moments to 13 of 22 that have no magnetic order. Its competing phases and elements may have used any of our builds. Put on one zero, their energies agreed within 0.13 meV per atom in nine of ten, but about one magnetic run in fifty ended in another state."}, "notes": ["The moments are spins alone, and a site's is that within a sphere whose radius is about 0.4 of its atom's shortest bond.", "r²SCAN puts the magnetic metals Cr, Fe and Co too low in energy beside many of their compounds, so one that has been made can seem unstable, most of all where that element is among its competing phases.", "Plain r²SCAN's moments in the antiferromagnetic metals that we tested were about right where the measured ones are large, but 1 to 2 μB too high where those are about 2 μB or less. Plain r²SCAN also gives moments, small or large, to many metals that have no magnetic order."], "caution": "Some of these results are doubtful; see the notes after them.", "structure": {"cell": {"a": 6.487, "c": 4.268}, "sites": [["Sc", "4g", 0.1745, 0.6745, 0], ["Zr", "2b", 0, 0, 0.5], ["Co", "4h", 0.3815, 0.8815, 0.5]], "relaxed_in": "r²SCAN", "starting_structure": "a calculated one from the Alexandria database"}, "values": {"magnetic_order": "antiferromagnetic", "kind_of_order_is_decided_in_this_method": true, "net_moment_μB_per_formula_unit": 0.0, "site_moments_μB": {"Sc": [0.19, -0.19, 0.03, -0.03], "Co": [1.02, -1.02, 0.99, -0.99]}, "list_of_orders": [{"order": "the ground state's order (spins opposed in half of the Co–Co pairs at 3.63 Å and none at 4.30 Å)", "energy_meV_per_magnetic_atom": -22}, {"order": "spins opposed in half of the Co–Co pairs at 3.63 Å and all at 4.30 Å", "energy_meV_per_magnetic_atom": -14.6}, {"order": "spins opposed in none of the Co–Co pairs at 3.63 Å and all at 4.30 Å (0.7 μB on Co)", "energy_meV_per_magnetic_atom": -0.3}, {"order": "parallel spins (0.6 μB on Co)", "energy_meV_per_magnetic_atom": 0}]}, "ground_state": {"method": "r²SCAN", "program": "dft", "energy_above_hull_meV_per_atom": 153}, "notes_on_the_results": {"notes": ["By their coarse meshes of k-points, the list's energies can be several meV off.", "Spins are parallel out to 2.17 Å, and opposed in half of the Co–Co pairs at 3.67 Å and in none at 4.27 Å. The spins form alternating (110) layers, 1.1 to 2.4 Å apart.", "This is the lowest state found from 12 collinear starts. The list's distances and energies, per Co, are from rougher runs with fewer k-points, on the structure relaxed from parallel spins. With the two compared states relaxed and with the full k-points, this state lies 27 meV per Co below parallel spins. The list leaves out further states, from +6.9 up.", "In its magnetic order, a distortion strains the crystal by up to 1.1%, which is averaged out in the structure that is given."]}}